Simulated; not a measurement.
{"material": "amorphous Fe₆₂Si₂₀Zr₁₀B₈", "nominal_atomic_percent": {"B": 8.0, "Fe": 62.0, "Si": 20.0, "Zr": 10.0}, "how_its_cells_were_made": "The learned potential PET-OMat-S 1.0 cooled 4 melts of about 100 atoms (starting temperature 2900 to 3300 K) at 80 to 91 K/ps, with its pressure corrected to DFT's, to 45% of their starting temperature, and then to 300 K in a few ps. VASP, in r²SCAN at one k-point, with collinear spin from a ferromagnetic start, then relaxed each glass's atoms and volume at 0 K. So fast a quench leaves more disorder than a real glass has, and the composition may really crystallise or unmix.", "cell": "Number 3 of 3. One cell's values scatter about the glass's.", "atoms_in_the_cell": {"B": 8, "Fe": 62, "Si": 20, "Zr": 10}, "structure": {"method": "A learned potential's quench, relaxed in r²SCAN by VASP.", "cubic_cell_side_angstrom": 10.747, "positions_angstrom": {"B": [[8.19, 5.86, 10.6], [6.77, 9.44, 9.59], [8.1, 3.77, 7.58], [7.82, 7.26, 8.1], [8.78, 6.63, 5.5], [8.32, 10.35, 1.93], [8.67, 2.29, 8.57], [4.36, 1.03, 2.59]], "Fe": [[6.14, 2.56, 5.24], [9.54, 7.96, 6.91], [7.33, 3.51, 2.9], [4.16, 1.12, 4.86], [2.29, 3.11, 9.31], [8.03, 1.89, 6.68], [3.75, 4.19, 0.53], [10.15, 3.56, 4.01], [8.29, 4.26, 5.54], [4.54, 5.96, 5.21], [5.25, 0.13, 8.95], [9.04, 5.61, 7.4], [5.82, 4.43, 6.78], [0.32, 8.77, 0.08], [4.39, 10.62, 0.89], [9.04, 10.44, 3.94], [6.65, 8.96, 7.56], [10.02, 7.78, 4.1], [2.93, 1.97, 0.99], [0.86, 6.4, 0.32], [9.71, 0.19, 0.13], [6.85, 6.64, 6.2], [3.59, 7.43, 3.42], [2.5, 5.19, 4.17], [1.53, 10.33, 1.72], [2.4, 8.13, 9.4], [6.47, 2.67, 8.52], [8.69, 4.07, 9.5], [3.01, 8.35, 0.95], [4.64, 6.52, 0.0], [7.77, 8.6, 5.2], [4.67, 2.11, 10.15], [1.7, 2.69, 5.1], [1.98, 0.09, 5.08], [0.41, 1.81, 1.34], [10.17, 1.11, 5.7], [1.02, 6.69, 7.98], [1.22, 7.73, 2.44], [7.57, 0.47, 8.79], [5.91, 1.86, 1.5], [3.52, 9.87, 3.14], [8.54, 5.85, 3.6], [6.85, 10.68, 0.48], [3.39, 9.85, 7.82], [1.46, 3.55, 2.77], [7.89, 8.48, 2.76], [9.95, 0.62, 8.34], [7.22, 6.5, 1.61], [0.25, 4.81, 9.34], [6.07, 7.49, 3.85], [4.79, 8.87, 9.98], [1.61, 8.75, 6.71], [6.94, 5.4, 8.66], [6.89, 7.39, 9.98], [9.59, 7.01, 1.47], [9.56, 6.84, 9.48], [8.74, 9.11, 8.92], [5.03, 5.9, 2.32], [2.57, 5.6, 9.58], [8.36, 8.8, 0.45], [2.65, 4.71, 7.26], [8.72, 1.57, 2.07]], "Si": [[8.36, 2.02, 4.38], [6.01, 0.49, 6.63], [3.85, 3.68, 5.54], [0.29, 9.11, 8.52], [6.38, 5.05, 4.28], [0.04, 1.25, 3.52], [1.4, 3.97, 0.5], [1.28, 0.55, 7.2], [2.66, 6.87, 6.05], [5.47, 8.43, 1.67], [10.14, 9.29, 2.19], [10.58, 9.6, 5.49], [0.24, 5.67, 2.88], [8.49, 10.31, 6.68], [2.42, 1.37, 3.18], [7.86, 2.06, 10.62], [1.85, 8.62, 4.42], [10.49, 2.42, 9.91], [4.58, 4.28, 8.94], [2.71, 5.87, 1.8]], "Zr": [[4.36, 3.41, 3.02], [4.6, 8.97, 5.61], [6.37, 4.31, 0.39], [9.48, 4.18, 1.22], [10.67, 3.16, 7.3], [3.75, 1.91, 7.46], [6.4, 0.09, 3.54], [0.23, 5.67, 5.6], [2.02, 0.25, 9.81], [4.6, 6.94, 8.03]]}}, "density": {"method": "The volume that VASP's r²SCAN gave after the learned potential's quench.", "known_error": "Against 31 measured amorphous metals it was 3% high on average, and its root-mean-square error in a change was 9%.", "g_per_cm3": 6.72}}